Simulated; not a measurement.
{"formula": "VSb3(PO4)4", "space_group": "Pm", "property": "orbital make-up of the electronic states", "method": {"name": "r²SCAN+U (U = 1 eV on V), with Löwdin's projections of the states", "program": "our DFT code", "known_error": "In our tests on eleven compounds of Cr to Ni, VASP's U, which acts on other orbitals than our DFT code's, gave the d states 1 to 9 points more of the valence edge, in one made the lowest empty state another band's, and moved the d states' centre up by up to 0.4 eV and the anion's p down by up to 0.6 in the five where those were compared, while another choice of orbitals often changes a share by 10 to 60% of itself."}, "notes": ["Our DFT code projects the states on free atoms' orbitals, made orthogonal by Löwdin's method, and our own script averages over energy, so counts and shares are approximate.", "A shell's centre is the mean energy of the middle 80% of its filled states, over all its element's atoms, and its marks are the means around their 10% and 90% points. Its count includes its share of the bonds, so a formally empty shell has one too.", "What a shell has below the lowest energy that is counted, as in the 2s bands of N, O and F, is left out, so its count can be short.", "Energies are from the valence-band top, and states are counted down to −12 eV, or −17 for Sb 5s. A shell may have gaps between its marks, so its centre is a mean and needn't be a level. Weight in a distant band can pull a mark far out, and the centre too.", "The U lowers the filled states of the shell that it acts on and raises the empty ones, so these figures depend on its size.", "The shares of the highest filled and the lowest empty state are means over any states that are degenerate with them. Those within 0.3 eV can differ, since a flatter band nearby can outweigh that state.", "The rest of the states lies in shells that aren't named, such as most elements' outer s, or in no orbital, as between the atoms. Most metals' empty p shells aren't projected on, so their neighbours' counts and shares take in part of that weight.", "These states are calculated without spin–orbit coupling, which would split Sb 5p.", "The remaining notes are on the crystal's structure and ground state.", "In our tests on oxides, the gap in r²SCAN with a U missed measured ones by 0.5 eV on average, and was about as often too wide as too narrow.", "r²SCAN+U can choose the wrong magnetic order, or give one to a crystal that really has none."], "caution": "The crystal's structure or ground state is in some doubt; see the notes after the results.", "values": {"filled_shells": {"V 3d": {"electrons_per_atom": 3.0, "centre_eV": -2.31, "lower_mark_eV": -6.6, "upper_mark_eV": -0.3}, "Sb 5s": {"electrons_per_atom": 1.7, "centre_eV": -6.51, "lower_mark_eV": -11.0, "upper_mark_eV": -0.8}, "Sb 5p": {"electrons_per_atom": 1.3, "centre_eV": -5.37, "lower_mark_eV": -8.5, "upper_mark_eV": -1.7}, "P 3p": {"electrons_per_atom": 1.1, "centre_eV": -6.41, "lower_mark_eV": -8.3, "upper_mark_eV": -3.8}, "O 2p": {"electrons_per_atom": 5.0, "centre_eV": -4.3, "lower_mark_eV": -8.1, "upper_mark_eV": -1.8}}, "shares_within_0.3_eV_of_the_valence_band_top_percent": {"O 2p": 47, "V 3d": 31, "Sb 5s": 16, "Sb 5p": 2, "P 3p": 1, "the rest": 4}, "shares_within_0.3_eV_of_the_conduction_band_bottom_percent": {"V 3d": 83, "O 2p": 13, "P 3p": 1, "Sb 5p": 1, "the rest": 2}, "shares_of_the_highest_filled_state_percent": {"O 2p": 61, "Sb 5s": 28, "V 3d": 4, "Sb 5p": 3, "the rest": 4}, "shares_of_the_lowest_empty_state_percent": {"V 3d": 84, "O 2p": 11, "Sb 5p": 2, "P 3p": 1, "the rest": 2}, "other_spins_edge_below_the_valence_band_top_eV": 0.01, "other_spins_edge_above_the_conduction_band_bottom_eV": 1.23, "top_and_bottom_have_opposite_spins": false}, "structure": {"cell": {"a": 4.961, "b": 6.55, "c": 9.985, "beta": 97.23}, "sites": [["V", "1a", 0.1024, 0, -0.009], ["Sb", "1a", 0.1972, 0, 0.4343], ["Sb", "1b", 0.6884, 0.5, 0.0966], ["Sb", "1b", 0.7885, 0.5, 0.5818], ["P", "1a", 0.711, 0, 0.1677], ["P", "1a", 0.7932, 0, 0.6722], ["P", "1b", 0.1305, 0.5, 0.8889], ["P", "1b", 0.1887, 0.5, 0.3622], ["O", "1a", 0.067, 0, 0.6106], ["O", "1a", 0.4039, 0, 0.1451], ["O", "1a", 0.8074, 0, 0.3192], ["O", "1a", 0.8794, 0, 0.8243], ["O", "1b", 0.1205, 0.5, 0.7338], ["O", "1b", 0.0698, 0.5, 0.2139], ["O", "1b", 0.494, 0.5, 0.3702], ["O", "1b", 0.8269, 0.5, 0.9183], ["O", "2c", 0.0762, 0.3197, 0.4422], ["O", "2c", 0.2699, 0.3046, 0.9494], ["O", "2c", 0.6273, 0.1888, 0.6245], ["O", "2c", 0.841, 0.1775, 0.0939]], "relaxed_in": "r²SCAN+U (U = 1 eV on V)", "starting_structure": "a calculated one from the Materials Project"}, "ground_state": {"method": "r²SCAN+U", "program": "our DFT code", "energy_above_hull_meV_per_atom": 88, "magnetic_order": "ferromagnetic", "kind_of_order_is_decided_in_this_method": false}, "notes_on_the_results": {"notes": ["The remaining notes are on the crystal's structure and ground state.", "The crystal's relaxation moved far from the starting structure.", "The magnetic order is undecided, since the lowest states are too close to rank with confidence.", "The electrons with a U may settle in several states, and this is the lowest that a search found in this cell."]}, "run_times": {"this_property": ["Our DFT code, r²SCAN+U single point with density of states (24 atoms, 60 k-points, 594-point k-mesh for the density of states, spin-polarised): 2.6 min on 16 vCPUs (AMD EPYC)."]}}